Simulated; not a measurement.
{"material": "amorphous SiO₂/largely crystalline HfO₂ with an oxide layer of 75% La and 25% Al", "family": "dipole layers between amorphous silica and largely crystalline hafnia", "design": {"dopant": "La", "codopant": "Al", "share": 25}, "added_cations_1e14_per_cm2": {"Al": 1.81, "La": 5.44}, "method": "Learned potentials made this structure. NEP89 quenched the two films, and PET-MAD relaxed them, and then, with every mass set to 25 u, melted the middle of the stack at 5000 K, held it at 3200 K for 4.5 ps, cooled it to 1400 K in 9 ps and then to 100 K, and relaxed it. r²SCAN at 500 eV (PAW, Γ point, dipole correction) then relaxed it for up to 12 steps, towards 0.12 eV/Å. Atoms tagged 0 stayed where the potentials put them, and those tagged 2 moved as one body. The undoped stacks' and crystalline oxides' values were calculated beforehand in the DFT code, with the same PAW files. A threshold shift is the vacuum step of a blank, which is the same stack with a layer of HfO₂, less this stack's.", "check_against_measurements": "This method missed its check: for six elements, differences between mean shifts were 0.32 V off, where 0.25 was allowed and predicting no change gives 0.44. That supports a large change's direction, and not its size. The other quantities are unchecked. Measured with Al alone, in other stacks: +40 mV for each 10¹⁴/cm² (Suarez-Segovia et al., IEEE Electron Device Letters), and +0.12 V for 0.56 nm of its oxide (Zheng et al., IEEE Transactions on Electron Devices, 2022).", "limits": "There is no silicon channel, gate metal or fixed charge, and the layer was put at the interface by hand. The potentials have no explicit long-range electrostatics. PET-MAD's energies favour large dipoles more than r²SCAN's do, so it probably exaggerates differences between layers. The slab's free faces can set its gap. The melt's height is fixed by an assumed volume for each oxide, which the added thickness mostly repeats.", "note": "This is one small glass. Its step scatters from glass to glass by 0.6 to 1.2 V, depending on the layer, so only the mean of many is a prediction. A state's shares are as the DFT code divides it among the atoms, and another division would give other shares.", "zero_of_the_shifts": "The blank only adds HfO₂ to HfO₂, which should shift nothing, yet its vacuum step lies 0.26 ± 0.05 V from that of the stack with no layer, for an unknown cause. So the zero of these shifts is unsure by about that much, and those from the blank were mostly more negative than the measured ones.", "threshold_shift_of_all_cells_V": {"mean": -0.486, "standard_error": 0.073, "cells": 128, "mean_from_the_stack_with_no_layer": -0.221}, "r2SCAN": {"vacuum_step_hafnia_less_silica_eV": -0.999, "slab_gap_eV": 4.083, "highest_filled_state_shares": {"O": 0.94, "Si": 0.03, "Hf": 0.0, "La": 0.02, "Al": 0.0}, "lowest_empty_state_shares": {"O": 0.4, "Si": 0.0, "Hf": 0.59, "La": 0.01, "Al": 0.0}, "threshold_shift_V": -0.697, "largest_force_left_eV_per_angstrom": 0.196, "dopants": {"Al": {"effective_coordination_number": 4.08, "oxygen_bond_angstrom": 1.808, "share_of_its_oxygens_on_Si": 0.89, "share_of_its_oxygens_on_Hf": 0.11}, "La": {"effective_coordination_number": 5.74, "oxygen_bond_angstrom": 2.438, "share_of_its_oxygens_on_Si": 0.43, "share_of_its_oxygens_on_Hf": 0.63}}, "Si_O_Si_bridges": 38, "oxygens_on_one_Si": 20, "O_O_bonds": 0}, "structure_from_the_learned_potentials": {"cell_angstrom": [10.5, 10.5, 29.0], "elements": "O O O O O Si Si O O O O O O O Si O O Si O O O Si Si Si Si O O Si O O O Si O Si O O O O O O O Si O O O Si O Si O O Si Si O O Si O Si O O Si Si O O O Si O Si O O Si O Si O O O O Hf Hf O Hf Hf O O O O O O O O Hf O O Hf Hf O Hf O Hf Hf O O O Hf O Hf Hf O Hf O Hf O O O O Hf O Hf Hf O Hf O Hf O Hf O O O O O O O O O O O O O O O Hf Hf Hf O O La La O La O O O O La O La Al O O O La Al O O O", "tags": "00010000110000011110000101110100111110010010011010111110110100111001111021121221221111122221212221111121122211212212122211121112221211222121211211111111111111111111", "positions_angstrom": [[8.595, 2.858, 5.079], [7.49, 2.323, 7.389], [4.572, 2.184, 7.673], [4.63, 7.569, 12.006], [8.938, 7.068, 8.33], [7.246, 3.088, 5.98], [4.482, 1.883, 6.084], [7.182, 4.684, 6.262], [10.393, 0.237, 15.613], [3.664, 0.674, 9.575], [0.291, 10.341, 7.743], [3.583, 8.041, 5.627], [9.866, 8.601, 6.037], [5.073, 6.066, 6.191], [10.054, 2.414, 5.681], [8.198, 5.592, 10.457], [2.049, 6.713, 11.778], [4.947, 1.584, 9.175], [5.226, 5.517, 10.423], [5.875, 2.416, 5.4], [7.478, 7.368, 6.229], [3.532, 6.531, 6.231], [8.811, 2.454, 8.311], [3.055, 7.997, 11.878], [6.568, 6.095, 6.766], [6.853, 7.533, 10.655], [5.157, 2.895, 10.142], [5.117, 0.956, 13.325], [2.935, 6.519, 7.752], [3.016, 4.46, 9.836], [10.207, 0.818, 5.343], [3.209, 9.513, 6.215], [6.286, 5.597, 12.787], [9.671, 9.08, 11.466], [8.938, 3.522, 9.491], [5.693, 0.052, 12.078], [8.942, 1.122, 9.232], [2.65, 5.409, 5.417], [6.499, 6.269, 8.387], [6.302, 0.743, 9.585], [4.184, 0.282, 5.839], [2.167, 3.931, 5.958], [1.106, 6.134, 9.371], [8.343, 9.506, 7.856], [10.048, 2.59, 7.291], [7.687, 6.663, 9.412], [8.594, 10.268, 17.708], [9.527, 10.202, 8.753], [8.589, 3.463, 12.094], [0.786, 3.398, 5.255], [5.781, 6.506, 11.565], [4.329, 4.199, 10.708], [10.241, 9.574, 10.024], [5.11, 8.958, 9.546], [0.702, 6.373, 10.936], [2.064, 4.099, 7.593], [3.645, 9.549, 9.348], [2.741, 8.873, 10.534], [1.741, 9.798, 5.619], [9.127, 4.365, 10.911], [8.673, 8.107, 7.061], [3.147, 9.31, 7.817], [10.043, 7.477, 11.317], [5.95, 7.316, 15.337], [7.554, 7.544, 15.376], [3.262, 2.797, 5.554], [2.335, 5.307, 8.663], [8.095, 9.658, 11.322], [8.205, 8.996, 14.95], [0.02, 1.631, 16.499], [10.424, 9.711, 12.743], [0.245, 10.005, 6.153], [3.93, 2.688, 23.854], [2.097, 3.231, 19.561], [10.469, 7.971, 18.054], [1.488, 2.688, 23.915], [8.94, 0.812, 19.558], [2.637, 4.437, 23.489], [9.137, 7.937, 21.901], [1.301, 9.631, 14.311], [0.049, 6.186, 22.391], [9.178, 9.692, 23.851], [5.076, 6.047, 20.319], [3.207, 0.761, 18.933], [5.334, 7.448, 18.136], [5.271, 9.483, 20.062], [5.875, 10.075, 17.566], [9.177, 2.691, 23.853], [6.736, 2.689, 23.908], [2.636, 0.937, 23.488], [6.417, 0.939, 22.09], [7.888, 6.988, 19.471], [7.883, 4.438, 23.482], [3.703, 4.462, 19.759], [1.488, 9.685, 23.914], [0.051, 2.689, 22.385], [9.14, 0.945, 21.897], [9.588, 9.006, 16.49], [1.517, 1.162, 19.729], [0.213, 9.953, 20.218], [1.157, 2.638, 16.022], [3.626, 1.486, 13.436], [2.636, 7.936, 23.491], [6.116, 2.366, 13.277], [1.783, 6.999, 17.48], [5.299, 6.189, 22.381], [6.413, 4.439, 22.091], [7.884, 7.938, 23.483], [8.121, 9.525, 20.039], [5.178, 1.098, 19.027], [3.889, 0.939, 21.903], [4.554, 4.579, 18.016], [6.737, 6.19, 23.906], [3.93, 9.691, 23.86], [9.547, 7.94, 19.86], [3.888, 7.943, 21.904], [4.041, 7.783, 19.663], [7.886, 0.939, 23.48], [1.165, 0.938, 22.099], [0.052, 9.686, 22.384], [0.002, 6.195, 20.305], [0.343, 4.432, 19.403], [2.844, 8.544, 18.257], [5.299, 2.689, 22.382], [7.018, 4.992, 17.024], [0.782, 5.22, 17.59], [2.602, 6.184, 19.32], [1.163, 4.44, 22.103], [1.49, 6.186, 23.921], [3.932, 6.189, 23.857], [0.838, 8.197, 15.625], [6.738, 9.69, 23.909], [7.929, 7.772, 17.009], [2.607, 10.485, 15.534], [9.134, 4.445, 21.898], [3.886, 4.443, 21.901], [9.178, 6.188, 23.862], [5.069, 2.865, 20.185], [1.165, 7.933, 22.102], [6.899, 8.659, 18.607], [5.298, 9.69, 22.385], [5.177, 5.623, 16.43], [9.078, 2.364, 16.308], [6.415, 7.94, 22.092], [3.38, 2.26, 15.606], [7.063, 1.145, 16.241], [3.34, 6.664, 16.279], [4.271, 8.984, 16.107], [8.484, 6.351, 14.878], [5.141, 1.985, 17.26], [4.09, 4.041, 12.264], [4.908, 4.253, 15.017], [7.015, 4.611, 19.307], [0.251, 1.204, 18.112], [9.233, 4.755, 16.282], [5.448, 4.113, 13.353], [9.107, 4.164, 18.602], [2.746, 8.778, 13.256], [10.348, 2.45, 20.286], [7.553, 1.629, 11.427], [6.314, 9.517, 10.669], [0.08, 4.921, 11.327], [7.274, 1.721, 19.131], [5.482, 0.242, 14.76]]}, "structure_after_r2SCAN": {"cell_angstrom": [10.5, 10.5, 29.0], "elements": "O O O O O Si Si O O O O O O O Si O O Si O O O Si Si Si Si O O Si O O O Si O Si O O O O O O O Si O O O Si O Si O O Si Si O O Si O Si O O Si Si O O O Si O Si O O Si O Si O O O O Hf Hf O Hf Hf O O O O O O O O Hf O O Hf Hf O Hf O Hf Hf O O O Hf O Hf Hf O Hf O Hf O O O O Hf O Hf Hf O Hf O Hf O Hf O O O O O O O O O O O O O O O Hf Hf Hf O O La La O La O O O O La O La Al O O O La Al O O O", "tags": "00010000110000011110000101110100111110010010011010111110110100111001111021121221221111122221212221111121122211212212122211121112221211222121211211111111111111111111", "positions_angstrom": [[8.595, 2.858, 5.079], [7.49, 2.323, 7.389], [4.572, 2.184, 7.673], [4.588, 7.485, 11.981], [8.938, 7.068, 8.33], [7.246, 3.088, 5.98], [4.482, 1.883, 6.084], [7.182, 4.684, 6.262], [10.189, 0.257, 15.323], [3.677, 0.637, 9.579], [0.291, 10.341, 7.743], [3.583, 8.041, 5.627], [9.866, 8.601, 6.037], [5.073, 6.066, 6.191], [10.054, 2.414, 5.681], [8.209, 5.58, 10.438], [2.018, 6.673, 11.763], [4.948, 1.55, 9.158], [5.258, 5.456, 10.387], [5.875, 2.416, 5.4], [7.478, 7.368, 6.229], [3.532, 6.531, 6.231], [8.811, 2.454, 8.311], [3.027, 7.953, 11.874], [6.568, 6.095, 6.766], [6.83, 7.493, 10.647], [5.149, 2.853, 10.131], [4.946, 0.904, 13.15], [2.935, 6.519, 7.752], [3.015, 4.456, 9.816], [10.207, 0.818, 5.343], [3.209, 9.513, 6.215], [6.284, 5.526, 12.75], [9.613, 9.032, 11.374], [8.944, 3.518, 9.486], [5.665, -0.007, 11.989], [8.954, 1.122, 9.236], [2.65, 5.409, 5.417], [6.499, 6.269, 8.387], [6.306, 0.707, 9.535], [4.184, 0.282, 5.839], [2.167, 3.931, 5.958], [1.079, 6.105, 9.359], [8.343, 9.506, 7.856], [10.048, 2.59, 7.291], [7.685, 6.654, 9.409], [8.54, 10.508, 17.381], [9.527, 10.202, 8.753], [8.522, 3.456, 12.075], [0.786, 3.398, 5.255], [5.77, 6.46, 11.54], [4.326, 4.165, 10.665], [10.26, 9.508, 9.972], [5.105, 8.899, 9.483], [0.677, 6.338, 10.925], [2.064, 4.099, 7.593], [3.642, 9.515, 9.344], [2.744, 8.831, 10.523], [1.741, 9.798, 5.619], [9.108, 4.345, 10.905], [8.673, 8.107, 7.061], [3.147, 9.31, 7.817], [10.009, 7.438, 11.302], [5.642, 7.375, 15.114], [7.182, 7.806, 15.286], [3.262, 2.797, 5.554], [2.335, 5.307, 8.663], [8.061, 9.605, 11.166], [7.72, 9.312, 14.848], [-0.234, 1.701, 16.139], [10.282, 9.755, 12.63], [0.245, 10.005, 6.153], [3.506, 2.677, 23.565], [1.758, 3.231, 19.278], [10.049, 7.934, 17.742], [1.064, 2.676, 23.626], [8.616, 0.856, 19.254], [2.213, 4.426, 23.2], [8.713, 7.926, 21.611], [1.152, 9.67, 14.152], [-0.375, 6.175, 22.101], [8.754, 9.681, 23.562], [4.669, 6.061, 20.042], [2.888, 0.727, 18.709], [4.809, 7.423, 17.871], [4.813, 9.4, 19.853], [5.643, 10.076, 17.462], [8.753, 2.68, 23.564], [6.312, 2.678, 23.619], [2.212, 0.926, 23.199], [5.993, 0.928, 21.8], [7.495, 6.93, 19.263], [7.459, 4.428, 23.193], [3.37, 4.433, 19.477], [1.064, 9.674, 23.624], [-0.373, 2.678, 22.095], [8.716, 0.934, 21.608], [9.283, 9.081, 16.226], [1.178, 1.176, 19.416], [-0.162, 9.961, 19.905], [0.888, 2.689, 15.578], [3.448, 1.408, 13.096], [2.212, 7.925, 23.201], [5.988, 2.304, 13.207], [1.392, 7.025, 17.078], [4.875, 6.178, 22.091], [5.989, 4.428, 21.802], [7.46, 7.927, 23.193], [7.768, 9.543, 19.654], [4.845, 1.089, 18.753], [3.465, 0.928, 21.614], [4.287, 4.562, 17.767], [6.313, 6.178, 23.617], [3.506, 9.68, 23.571], [9.162, 7.937, 19.543], [3.464, 7.932, 21.614], [3.488, 7.715, 19.419], [7.462, 0.928, 23.191], [0.741, 0.927, 21.81], [-0.372, 9.676, 22.095], [-0.39, 6.189, 20.008], [0.043, 4.458, 19.075], [2.364, 8.525, 17.999], [4.875, 2.678, 22.092], [6.741, 5.145, 16.778], [0.425, 5.236, 17.236], [2.182, 6.103, 19.033], [0.739, 4.428, 21.814], [1.066, 6.175, 23.632], [3.508, 6.178, 23.568], [0.621, 8.234, 15.418], [6.314, 9.679, 23.619], [7.451, 8.068, 16.913], [2.376, 10.569, 15.384], [8.71, 4.434, 21.609], [3.462, 4.432, 21.611], [8.754, 6.177, 23.573], [4.715, 2.858, 19.922], [0.741, 7.922, 21.812], [6.349, 8.523, 18.597], [4.874, 9.679, 22.096], [4.857, 5.688, 16.235], [8.819, 2.423, 15.898], [5.991, 7.929, 21.802], [3.118, 2.312, 15.273], [6.818, 1.12, 16.044], [3.008, 6.672, 15.984], [3.981, 9.037, 15.962], [8.397, 6.827, 14.894], [4.762, 1.932, 17.004], [4.025, 4.039, 12.206], [4.725, 4.247, 14.873], [6.709, 4.539, 19.048], [0.086, 1.388, 17.755], [8.904, 4.824, 15.983], [5.378, 4.073, 13.278], [8.805, 4.162, 18.284], [2.679, 8.749, 13.232], [9.98, 2.46, 19.997], [7.542, 1.58, 11.445], [6.3, 9.504, 10.572], [0.061, 4.888, 11.338], [6.951, 1.783, 18.836], [5.175, 0.227, 14.612]]}, "run_times": ["melt and quench of 2 cells with the learned potential PET-MAD, 64 runs (164 atoms): 2,437 to 4,564 s each on 4 vCPUs (AMD EPYC, Intel Xeon).", "r²SCAN relaxation, 128 runs (164 atoms): 139 to 1,220 s each on 16 vCPUs (AMD EPYC, Intel Xeon).", "HSE06 single point, 4 runs (164 atoms): 522 to 1,167 s each on 16 vCPUs (AMD EPYC, Intel Xeon)."]}